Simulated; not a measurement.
{"formula": "CdZnSi2P4", "space_group": "I-4", "property": "point defect", "of": {"defect": "Li on Zn's site"}, "method": {"name": "DD-RSH-CAM supercell at one k-point, with the atoms held where r²SCAN left them after a search in PBEsol, and corrected for its size", "program": "VASP 6.6.1, with our DFT code for the band gap and the permittivities, and pydefect 0.10.1 for the correction", "known_error": "Four deep acceptors' levels were 0.4 to 1.2 eV deeper than measured."}, "notes": ["Charges from +1 to −1 were calculated, in a supercell of 48 atoms whose images lie 10.2 Å apart. There, at one mean-value k-point, away from Γ, VASP relaxed eight defect structures with PBEsol, and then, with r²SCAN, the best at each charge that the defect held. A relaxation stops, often at its first step in the second functional, once it is predicted to gain under 4 meV more in the first or 8 meV in the second, and that gain is counted. One that runs out of steps may have up to 50 meV left. The size correction (after Kumagai and Oba) uses a static permittivity of 11.6 to 11.8 by axis.", "Only the nearest neighbours are listed, so longer bonds may be left out.", "The remaining notes are on the crystal's structure and ground state.", "The gap in r²SCAN is typically 20 to 30% too narrow, by our tests."], "caution": "Some of these results are doubtful; see the notes after them.", "structure": {"cell": {"a": 5.527, "c": 10.512}, "sites": [["Cd", "2a", 0, 0, 0], ["Zn", "2c", 0, 0.5, 0.25], ["Si", "2b", 0, 0, 0.5], ["Si", "2d", 0, 0.5, 0.75], ["P", "8g", 0.2183, 0.2385, 0.6304]], "relaxed_in": "r²SCAN", "starting_structure": "a calculated one from the Open Quantum Materials Database"}, "values": {"host_band_gap_eV": 2.19, "stable_charges": [0, -1], "transition_levels": [{"charges": "0/-1", "above_valence_band_eV": null, "below_conduction_band_eV": null}]}, "ground_state": {"method": "r²SCAN", "program": "our DFT code", "energy_above_hull_meV_per_atom": 14, "magnetic_order": "none"}, "notes_on_the_results": {"notes": ["VASP then ran DD-RSH-CAM on three of the defect's structures and on the perfect cell, with the atoms held. Those are the states that were stable in r²SCAN or might become so, and the hybrid hasn't tested any other charge. The valence-band top is the perfect cell's highest level, moved by r²SCAN's step from its k-point to the true top, and the gap of 2.2 eV is DD-RSH-CAM's by our DFT code. DD-RSH-CAM's share of exact exchange falls from 100% at short range to 10% at long range, which is the inverse of the crystal's electronic permittivity, and is half way between at 0.4 Å.", "A carrier is widely spread in the hybrid. In so small a cell its exchange with itself and the size correction then make its level too deep, so that isn't settled. In our tests such acceptors came out 0.15 to 0.35 eV deeper than measured.", "As the Fermi level rises through the gap, the defect's charge goes from 0 to −1. (0/−1) isn't settled, and came out 0.21 eV above the valence-band top and 1.97 eV below the conduction-band bottom. No positive state was found to be stable in the gap.", "Counting from the valence-band top, the study from r²SCAN's energies, in HSE06's gap of 2.1 eV, has (0/−1) shallow, about 0.041 eV from the valence-band top by a hydrogen-like model.", "At a charge of −1, it has 4 P at 2.42 Å, where Zn had 4 P at 2.40 Å. At a charge of 0, with one unpaired electron and 46% of the atoms' spin on four P, it has 4 P at 2.41 to 2.47 Å, where Zn had 4 P at 2.40 Å.", "At a charge of 0 a carrier has a wide orbital, which in so small a cell gains up to 0.20 eV too much by exchange with itself, so it may be bound that much less."]}, "run_times": {"this_property": ["Our DFT code, r²SCAN DFPT permittivity and Born charges with their ground state (8 atoms, 5×5×5 k-mesh, further k-points of its own for the field's response): 16 s on 16 vCPUs (AMD EPYC).", "Our DFT code, RPA@r²SCAN dielectric matrix at one q-point with its ground state (8 atoms, 4 k-points, 670 empty bands, 150 eV screening cutoff): 9 s on 16 vCPUs (AMD EPYC).", "Our DFT code, DD-RSH-CAM single point (8 atoms, 4×4×4 k-mesh): 27 s on 16 vCPUs (AMD EPYC).", "Our DFT code, DD-RSH-CAM's screened stand-in single point with band energies (8 atoms, 4×4×4 k-mesh, bands at 1 k-point): 44 s on 16 vCPUs (AMD EPYC).", "Our DFT code, r²SCAN single point (8 atoms, 4×4×4 k-mesh): 6 s on 4 vCPUs (AMD EPYC).", "Our DFT code, HSE06 single point with band energies (8 atoms, 4×4×4 k-mesh, bands at 1 k-point): 25 s on 16 vCPUs (AMD EPYC).", "Our DFT code, r²SCAN single point with band energies (8 atoms, 128 k-points, bands at 4 k-points): 14 s on 4 vCPUs (Intel Xeon).", "Our DFT code, r²SCAN DFPT Γ-point phonons, permittivity and Born charges with their ground state (8 atoms, 5×5×5 k-mesh, further k-points of its own for the field's response): 24 s on 16 vCPUs (AMD EPYC).", "pydefect, finite-size charge corrections, 9 runs: 2 to 3 s each on 4 vCPUs, summing to 24 s.", "Its runs, timed or not, include those on the perfect crystal, and the semilocal search for the defect's structures."]}}